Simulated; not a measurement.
{"formula": "BaPt(CN)4·4H2O", "space_group": "C2/c", "property": "effective masses", "method": {"name": "r²SCAN+rVV10 without spin–orbit coupling or phonons, as the bare bands' conductivity masses, averaged over each edge's carriers at 300 K", "program": "The DFT code and BoltzTraP2 26.3.1", "known_error": "In our tests against HSE06 with spin–orbit coupling, r²SCAN's mean masses were 8% off for the electrons of 12 semiconductors and 13% off for the holes of nine, which were mostly too light."}, "notes": ["A carrier's mass is the harmonic mean over directions.", "The distance to the next band is the least at one k-point, among the states within 0.1 eV of the edge.", "Spin–orbit coupling on its heavy atoms can change the masses markedly.", "Values are capped at 50 mₑ. A heavier mass is only rough, and the interpolation's noise can make it far too light.", "The remaining notes are on the crystal's structure and ground state.", "In our tests on compounds of Rh, Ir, Pd, Pt or Au with oxygen or a halogen, the gap in r²SCAN+rVV10 was typically 30 to 50% narrower than HSE06's, which may itself be too wide.", "With spin–orbit coupling a gap in r²SCAN+rVV10 is usually too narrow, so it needn't be nearer the real one than the gap without."], "structure": {"cell": {"a": 12.199, "b": 13.808, "c": 6.329, "beta": 108.53}, "sites": [["Ba", "4e", 0, 0.3671, 0.25], ["Pt", "4a", 0, 0, 0], ["C", "8f", 0.0693, 0.1306, 0.0433], ["C", "8f", 0.1543, 0.0623, 0.5819], ["O", "8f", 0.097, 0.4531, 0.9442], ["O", "8f", 0.1383, 0.3107, 0.6825], ["N", "8f", 0.1066, 0.209, 0.0684], ["N", "8f", 0.2438, 0.1005, 0.6273], ["H", "8f", 0.1128, 0.406, 0.8405], ["H", "8f", 0.1256, 0.2605, 0.7803], ["H", "8f", 0.1716, 0.46, 0.0588], ["H", "8f", 0.2208, 0.3069, 0.7047]], "relaxed_in": "r²SCAN+rVV10", "starting_structure": "a calculated one from the Open Quantum Materials Database"}, "values": {"electron_mass_mₑ": 0.43, "electron_masses_by_direction_mₑ": {"along c": 0.15, "along b": 13, "normal to the bc plane": 15}, "electron_density_of_states_mass_mₑ": 1.8, "effective_density_of_conduction_states_at_300_K_per_cm3": 6e+19, "conduction_bottom_at": "Γ", "distance_to_the_next_conduction_band_eV": 2.74, "hole_mass_mₑ": 0.4, "hole_masses_by_direction_mₑ": {"along c": 0.13, "normal to the bc plane": "over 50", "along b": "over 50"}, "hole_density_of_states_mass_mₑ": 3.6, "effective_density_of_valence_states_at_300_K_per_cm3": 1.7e+20, "valence_top_at": "Γ", "distance_to_the_next_valence_band_eV": 1.98}, "ground_state": {"method": "r²SCAN+rVV10", "program": "dft", "energy_above_hull_meV_per_atom": 151, "magnetic_order": "none"}, "notes_on_the_results": {"notes": ["Holes, whose edge lies at Γ: 0.13 mₑ along c, 690 normal to the bc plane and 1000 along b, with a harmonic mean of 0.40. Their density-of-states mass, with all bands and valleys, is 3.60 mₑ. At the edge's own wavevector, the next band lies 2.11 eV lower. Among the states within 0.1 eV of the edge, that vertical distance falls to about 1.98 eV."]}, "run_times": {"this_property": ["r²SCAN+rVV10 single point with band energies, 6 runs (44 atoms, 24 k-points): from 13 s (bands at 36 k-points) to 43 s (bands at 320 k-points) on 16 vCPUs (AMD EPYC), summing to 3.1 min.", "BoltzTraP2, band interpolation and Boltzmann transport (44 atoms, 2 bands, 668 irreducible k-points): 15 s on 4 vCPUs (AMD EPYC).", "Together these used 51 vCPU-minutes."]}}